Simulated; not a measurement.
{"formula": "CrSiSe3", "space_group": "R-3", "property": "relaxed structure and formation energy", "method": {"name": "r²SCAN+rVV10", "program": "dft", "known_error": "On layered crystals in our tests, it missed measured formation enthalpies by 0.08 eV per atom and volumes by 1.9% on average. Its competing phases and elements may have used any of our builds. Put on one zero, their energies agreed within 0.13 meV per atom in nine of ten, but about one magnetic run in fifty ended in another state."}, "notes": ["A learned potential took the relaxation's first steps, and DFT finished it. No distortion of lower symmetry was looked for, except any that an order of spins or orbitals brings, so the crystal may be unstable against one.", "The hull is built from a list of measured and predicted phases of these elements, in the same method. Most of those were relaxed by a learned potential and then loosely by DFT, which in a few left the potential's cell as it was.", "In our tests the cohesive energies of 22 transition metals missed by 0.4 eV per atom on average, and a compound carries its elements' errors in proportion.", "Our list of phases has no other structure of this formula, so none was compared.", "Without a U, the gap in r²SCAN+rVV10 of a compound with moments on an open d shell can be several times too narrow.", "r²SCAN+rVV10 can choose the wrong magnetic order, or give one to a crystal that really has none."], "structure": {"cell": {"a": 6.215, "c": 19.743}, "sites": [["Cr", "6c", 0, 0, 0.1663], ["Si", "6c", 0, 0, 0.4434], ["Se", "18f", 0.0014, 0.3588, 0.4171]], "relaxed_in": "r²SCAN+rVV10", "before_relaxation": {"source": "a calculated one, made by putting other elements into a structure from the Materials Project or the Crystallography Open Database and relaxing it with the learned potential PET-OMat", "space_group": "R-3", "cell": {"a": 6.277, "c": 21.105}, "sites": [["Cr", "6c", 0, 0, 0.1667], ["Si", "6c", 0, 0, 0.4469], ["Se", "18f", 0.0003, 0.3597, 0.4226]]}}, "values": {"formation_energy_eV_per_atom": -0.67, "energy_above_hull_meV_per_atom": 0, "cohesive_energy_eV_per_atom": 4.0, "band_gap_eV": 1.55, "gap_is_direct": false, "least_direct_gap_eV": 1.72, "density_g_per_cm3": 4.78, "volume_Å3_per_atom": 22.01, "magnetic_order": "antiferromagnetic", "kind_of_order_is_decided_in_this_method": true, "net_moment_μB_per_formula_unit": 0.0, "dimensions_of_bonding": 2, "is_polar": false, "nearest_neighbours_Å": {"Si–Si": 2.23, "Si–Se": 2.29, "Cr–Se": 2.58}, "neighbours": {"Cr": "6 Se at 2.58 Å [CrSe₆ octahedron, angles 84 to 100°]", "Si": "1 Si at 2.23 Å and 3 Se at 2.29 Å [SiSe₃, with angles of 115°]", "Se": "1 Si at 2.29 Å and 2 Cr at 2.58 Å"}, "shortest_distances_of_other_pairs_Å": {"Cr–Cr": 3.59, "Cr–Si": 3.76}, "lowest_mixture_of_other_formulas": [{"formula": "Cr2Se3", "space_group": "R-3", "share_of_atoms": 0.5, "formation_energy_eV_per_atom": -0.834, "structure_is_from": "the Materials Project"}, {"formula": "SiSe2", "space_group": "P2_1/c", "share_of_atoms": 0.45, "formation_energy_eV_per_atom": -0.504, "structure_is_by_analogy": true}, {"formula": "Si", "share_of_atoms": 0.05}], "energy_above_that_mixture_meV_per_atom": -26}, "notes_on_the_results": {"notes": ["Through its 6 Se, Cr shares edges with 3 Cr, and corners with 6 Si. Through its 3 Se, Si shares corners with 6 Cr.", "The strongest bonds, judged by their lengths, form layers, and the shortest contact between those is Se–Se at 3.87 Å.", "The formation energy is relative to antiferromagnetic bcc Cr, diamond Si and trigonal Se.", "The SiSe₂ in the mixture lies 15 meV per atom below a measured form, which is in space group Ibam (COD 2107125).", "The band gap is indirect, from Γ to a point near k = (0.18, 0.2, 1.28). The least direct gap lies at a point near k = (0.18, 0.2, 1.28). Here k is in the reciprocal axes of the conventional cell."]}, "run_times": {"relaxation_and_ground_state": ["r²SCAN+rVV10 single point (10 atoms, 50 k-points, spin-polarised): 3 s on one H100 GPU.", "r²SCAN+rVV10 single point, 5 runs (light settings): from 6 s (10 atoms, 50 k-points) to 43 s (40 atoms, 16 k-points, spin-polarised) on 4 vCPUs, summing to 74 s.", "r²SCAN+rVV10 single point, 6 runs (20 atoms, spin-polarised, light settings): from 5 s (25 k-points) to 13 s (32 k-points) on 16 vCPUs (AMD EPYC), summing to 52 s.", "r²SCAN+rVV10 relaxation, 3 runs (10 atoms, 50 k-points, spin-polarised): from 23 s (2 steps) to 45 s (7 steps) on 4 vCPUs, summing to 96 s.", "r²SCAN+rVV10 relaxation, 2 runs (10 atoms, 196 k-points, spin-polarised, 2 steps): 7 to 10 s each on 16 vCPUs (AMD EPYC).", "r²SCAN+rVV10 single point with band energies, 3 runs (10 atoms, 196 k-points, spin-polarised): from 26 s (bands at 19 k-points) to 72 s (bands at 64 k-points) on 4 vCPUs, summing to 2.2 min.", "Together these used 39 vCPU-minutes and 3 s of an H100."]}}